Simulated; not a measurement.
{"formula": "Ti6PtSn", "space_group": "Pm-3", "property": "phonon-limited electrical resistivity", "method": {"name": "An attempt at harmonic phonons and their coupling to the electrons by linear response in r²SCAN, without spin–orbit coupling, and then at the Boltzmann equation, whose result our own script scales to the converged plasma energy", "program": "dft", "known_error": "In our tests it gave 0.35 to 1.6 times the measured resistivities of 37 compounds, and typically 0.85 times."}, "notes": ["The DFT code relaxed the crystal again in r²SCAN, where its volume is the same. Linear response gave its harmonic phonons and their coupling to the electrons, on a mesh that stands for a supercell 15 Å wide. The electrons' smearing of 0.4 eV, with which the phonons were calculated, can hide a weak charge-density wave. For the sums over the Fermi surface, the phonons and their coupling were interpolated onto a much denser mesh."], "caution": "Some of these results are doubtful; see the notes after them.", "structure": {"cell": {"a": 5.119}, "sites": [["Ti", "6f", 0.2396, 0, 0.5], ["Pt", "1a", 0, 0, 0], ["Sn", "1b", 0.5, 0.5, 0.5]], "relaxed_in": "r²SCAN", "starting_structure": "a calculated one from the Open Quantum Materials Database"}, "values": {"resistivity_300K_microohm_cm": null}, "ground_state": {"method": "r²SCAN", "program": "dft", "energy_above_hull_meV_per_atom": 24, "magnetic_order": "ferromagnetic", "kind_of_order_is_decided_in_this_method": false}, "notes_on_the_results": {"notes": ["No value is given. The ground state has moments, which a run in PBEsol didn't keep, and this calculation is of the crystal without them.", "The run's numbers follow all the same. They may be far off.", "By the Boltzmann equation, phonons give a perfect crystal 125 μΩ cm at 300 K.", "Carriers, in r²SCAN: a plasma energy of 2.37 eV, 1.37 states per eV per atom at the Fermi level, and a root mean square speed of 0.16 × 10⁶ m/s. The density of states is averaged over much less than 0.1 eV, and a mean over that range differs from it.", "Scattering: λ = 0.69, and λ_tr = 0.71 with each collision counted by how much it turns the current. Half of λ_tr comes from phonons under 18.7 meV. The lifetime, by Drude's formula, is 6.94 fs.", "In μΩ cm, the resistivity is 1207 λ_tr over the square of the plasma energy in eV, times 0.94 for how fully 300 K excites the phonons, and times 0.87 for the rest: the current favours the states that scatter least, and the bands change within kT of the Fermi level. With only the temperature and the phonons' excitation changed, as in Ziman's formula, it rises by 0.371% per K at 300 K, and falls to 17.1 μΩ cm at 77 K, where that formula errs high. Half of the resistivity at 77 K comes from phonons under 16.2 meV.", "The mean free path, weighted by the current, is 1.59 nm. That is so short that a real crystal's resistivity would begin to saturate, below this value. A square wire 8 nm wide along an edge of the cubic cell would have 146 μΩ cm, if its walls scatter every electron diffusely. Wires in other directions may differ: in our two tests on cubic metals, they gave up to 7% more in NiAl, and about twice as much in ReO₃.", "By Drude's formula, the resistivity is scaled from the plasma energy on the Fermi surface's mesh to the converged one. The mean free path isn't scaled, and its change with the mesh isn't given. With an eighth of the points on the mesh for the Fermi surface, the resistivity comes out within 1%, and the wire's differs by 1%. The full mesh's density of states is within 3% of the converged one. The phonons' own mesh wasn't refined. The phonons were calculated directly at none of the wavevectors that would double the primitive cell, so an instability there could be missed.", "The Fermi level lies on a narrow peak, where the density of states is 37% above its mean over about 0.2 eV either way. The smeared phonons don't feel that peak, and scattering would wash it out, so λ may be too high. Spin fluctuations are left out, and if they are strong here they would add to the resistivity. Spin–orbit coupling is left out, which may matter with Pt.", "The remaining notes are on the crystal's structure and ground state.", "The magnetic order is undecided, since the lowest states are too close to rank with confidence. DFT often gives a metal weak moments that the real one lacks, so this one's may not be real."]}, "run_times": {"this_property": ["r²SCAN single point, 2 runs (8 atoms): 6 s (5×5×5 k-mesh) and 12 s (686 k-points) on 4 vCPUs (Intel Xeon).", "r²SCAN relaxation (8 atoms, 250 k-points, 2 steps): 10 s on 4 vCPUs (Intel Xeon).", "r²SCAN DFPT electron–phonon coupling with its ground state, Boltzmann resistivity and Eliashberg equations (8 atoms, 6×6×6 k-mesh, 3×3×3 q-mesh, 16×16×16 fine k- and q-mesh): 7.4 min on 60 vCPUs (Intel Xeon).", "Together these used 7.4 vCPU-hours."]}}